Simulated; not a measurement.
{"formula": "MgMnCr2Se6", "space_group": "R3", "property": "plasma frequency and Fermi velocity", "method": {"name": "r²SCAN", "program": "The DFT code and BoltzTraP2 26.3.1", "known_error": "In our tests on 28 metals, its plasma frequencies missed the measured ones by 13% in the median and were mostly too high, most of all in the magnets Fe and FeSn, at 1.7 and 2.6 times the measured."}, "notes": ["BoltzTraP2 interpolated the bands from 464 irreducible k-points. The sums over the Fermi surface are at 300 K, without spin–orbit coupling. The plasma frequency is Drude's, unscreened. All electrons are taken to have one mean free path λ, which isn't calculated. Correlations that make electrons heavier are left out.", "These are the figures of the magnetic order that is given, and can change much with that order.", "The remaining notes are on the crystal's structure and ground state.", "r²SCAN can give a metal moments that are too large, or that the real one lacks, and can choose the wrong order."], "caution": "Some of these results are doubtful; see the notes after them.", "structure": {"cell": {"a": 6.44, "c": 17.253}, "sites": [["Mg", "3a", 0, 0, 0], ["Mn", "3a", 0, 0, 0.4903], ["Cr", "3a", 0, 0, 0.3007], ["Cr", "3a", 0, 0, 0.8065], ["Se", "9b", 0.0178, 0.6706, 0.5628], ["Se", "9b", 0.0213, 0.3743, 0.0656]], "relaxed_in": "r²SCAN", "starting_structure": "a calculated one from the Alexandria database"}, "values": {"plasma_frequency_eV": 0.32, "rms_fermi_velocity_1e5_m_per_s": 1.78, "resistivity_times_mean_free_path_1e-16_ohm_m2": 953, "lowest_plasma_frequency_eV": 0.32, "highest_plasma_frequency_eV": 0.33, "resistivity_times_mean_free_path_along_best_axis_1e-16_ohm_m2": 928, "resistivity_times_mean_free_path_along_worst_axis_1e-16_ohm_m2": null, "spin_polarisation_of_current_percent": 100}, "ground_state": {"method": "r²SCAN", "program": "dft", "energy_above_hull_meV_per_atom": 88, "magnetic_order": "ferromagnetic"}, "notes_on_the_results": {"notes": ["The plasma frequency is 0.32 eV in the ab plane and 0.33 along c, with a root mean square of 0.32.", "The resistivity times λ is 928 × 10⁻¹⁶ Ω m² in the ab plane and 1000 along c, with a harmonic mean of 953. A product of over 999 isn't given as a value, since it is only rough, and the k-mesh's noise can make it far too low.", "The mean plasma frequency is 0.32 eV for the majority spin and 0.01 eV for the minority spin, which add in squares. In these sums the two spins have 0.03 and 0.00 states per eV and atom. With one relaxation time, the current's spin polarisation is 100%, in favour of the majority spin.", "In this method it has few carriers, whose number rests on a slight overlap of the bands, so these figures are only rough.", "The remaining notes are on the crystal's structure and ground state.", "The ground state's bands, in r²SCAN, touch or overlap only slightly, and that functional can close a real gap."]}, "run_times": {"this_property": ["r²SCAN single point with band energies, 5 runs (10 atoms, 448 k-points, spin-polarised): from 27 s (bands at 60 k-points) to 76 s (bands at 320 k-points) on 16 vCPUs (AMD EPYC), summing to 4.7 min.", "BoltzTraP2, band interpolation and Boltzmann transport, 3 runs (10 atoms, 8 bands): from 3 s (60 irreducible k-points) to 5 s (464 irreducible k-points) on 4 vCPUs (AMD EPYC), summing to 11 s.", "Together these used 76 vCPU-minutes."]}}